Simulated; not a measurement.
{"formula": "ScCo2Zn10", "space_group": "Cmcm", "property": "relaxed structure and formation energy", "method": {"name": "r²SCAN", "program": "dft", "known_error": "On magnetic metals in our tests, it missed measured formation enthalpies by 0.08 eV per atom and volumes by 2% on average. Its competing phases and elements may have used any of our builds. Put on one zero, their energies agreed within 0.13 meV per atom in nine of ten, but about one magnetic run in fifty ended in another state."}, "notes": ["A learned potential took the relaxation's first steps, and DFT finished it. No distortion of lower symmetry was looked for, except any that an order of spins or orbitals brings, so the crystal may be unstable against one.", "The hull is built from a list of measured and predicted phases of these elements, in the same method. Most of those were relaxed by a learned potential and then loosely by DFT, which in a few left the potential's cell as it was.", "In our tests the cohesive energies of 22 transition metals missed by 0.4 eV per atom on average, and a compound carries its elements' errors in proportion.", "The states at the Fermi level are averaged over about 0.1 eV.", "A label such as Zn1 counts that element's sites, in the structure's order.", "The formation energy is relative to hcp Sc (ferromagnetic in r²SCAN, unlike the real metal; the moments lower that metal by about 40 meV per Sc atom), ferromagnetic fcc Co (lower in r²SCAN than its usual form) and hcp Zn.", "Our list of phases has no other structure of this formula, so none was compared.", "r²SCAN puts the magnetic metals Cr, Fe and Co too low in energy beside many of their compounds, so one that has been made can seem unstable, most of all where that element is among its competing phases. In our tests, the formation energies of CoSb, Co₂P, Zr₂Co, HfCo₂, FeGe, FeSi and Cr₃Si lay about 0.1 to 0.2 eV per atom above measured ones, but those of Pt's alloys with Cr or Fe (CrPt₃, FePt, FePt₃ and Fe₃Pt) lay about as far below.", "r²SCAN can give a metal moments that are too large, or that the real one lacks, and can choose the wrong order."], "structure": {"cell": {"a": 8.516, "b": 10.147, "c": 8.481}, "sites": [["Sc", "4c", 0, 0.1377, 0.25], ["Co", "8d", 0.25, 0.25, 0], ["Zn", "8e", 0.2291, 0, 0], ["Zn", "8f", 0, 0.1425, 0.5956], ["Zn", "8f", 0, 0.3725, 0.0379], ["Zn", "8g", 0.1566, 0.6297, 0.25], ["Zn", "8g", 0.2285, 0.3694, 0.25]], "relaxed_in": "r²SCAN", "before_relaxation": {"source": "a calculated one from the Alexandria database", "space_group": "Cmcm", "cell": {"a": 8.6, "b": 10.26, "c": 8.586}, "sites": [["Sc", "4c", 0, 0.1362, 0.25], ["Co", "8d", 0.25, 0.25, 0], ["Zn", "8e", 0.2304, 0, 0], ["Zn", "8f", 0, 0.1405, 0.5944], ["Zn", "8f", 0, 0.3699, 0.0366], ["Zn", "8g", 0.1604, 0.6324, 0.25], ["Zn", "8g", 0.2253, 0.3686, 0.25]]}}, "values": {"formation_energy_eV_per_atom": -0.138, "energy_above_hull_meV_per_atom": 33, "cohesive_energy_eV_per_atom": 2.31, "band_gap_eV": 0.0, "states_at_fermi_level_per_eV_per_atom": 0.52, "unenhanced_sommerfeld_coefficient_mJ_per_K2_per_mol_of_atoms": 1.23, "density_g_per_cm3": 7.4, "volume_Å3_per_atom": 14.09, "magnetic_order": "antiferromagnetic", "kind_of_order_is_decided_in_this_method": true, "net_moment_μB_per_formula_unit": 0.0, "dimensions_of_bonding": 3, "is_polar": false, "nearest_neighbours_Å": {"Co–Zn": 2.45, "Zn–Zn": 2.53, "Sc–Zn": 2.93}, "neighbours": {"Sc": "14 Zn at 2.93 to 3.20 Å and 4 Co at 3.21 Å", "Co": "10 Zn at 2.45 to 2.57 Å and 2 Sc at 3.21 Å [icosahedron]", "Zn1": "8 Zn at 2.53 to 2.68 Å, 2 Co at 2.54 Å and 2 Sc at 3.20 Å [distorted icosahedron]", "Zn2": "2 Co at 2.53 Å, 8 Zn at 2.56 to 2.97 Å and 2 Sc at 2.93 and 3.13 Å", "Zn3 and Zn5": "2 Co at 2.45 to 2.49 Å, 8 Zn at 2.53 to 2.78 Å and 1 Sc at 2.99 to 3.05 Å", "Zn4": "2 Co at 2.57 Å, 9 Zn at 2.62 to 2.97 Å and 1 Sc at 2.93 Å"}, "lowest_mixture_of_other_formulas": [{"formula": "Co2Zn3", "space_group": "P4_132", "share_of_atoms": 0.385, "formation_energy_eV_per_atom": -0.069, "structure_is_from": "our own calculations"}, {"formula": "Sc2Zn17", "space_group": "R-3m", "share_of_atoms": 0.344, "formation_energy_eV_per_atom": -0.212, "structure_is_by_analogy": true}, {"formula": "Sc3Zn17", "space_group": "Im-3", "share_of_atoms": 0.272, "formation_energy_eV_per_atom": -0.263, "structure_is_from": "the Materials Project"}], "energy_above_that_mixture_meV_per_atom": 33}, "run_times": {"relaxation_and_ground_state": ["The learned potential PET-OMat, first guess at the structure, which DFT may not use (26 atoms): 12 s on 4 vCPUs (AMD EPYC).", "r²SCAN single point (26 atoms, 32 k-points, spin-polarised): 56 s on 4 vCPUs (Intel Xeon).", "r²SCAN single point, 17 runs: from 13 s (26 atoms, 128 k-points, light settings) to 2.8 min (52 atoms, 128 k-points, spin-polarised) on 16 vCPUs, summing to 20 min.", "r²SCAN relaxation, 2 runs (spin-polarised): 83 s (26 atoms, 108 k-points, 6 steps) and 3.0 min (52 atoms, 54 k-points, 7 steps) on 16 vCPUs (Intel Xeon).", "r²SCAN single point with band energies (52 atoms, 128 k-points, bands at 93 k-points, spin-polarised): 5.1 min on 16 vCPUs (Intel Xeon).", "Together these used 7.9 vCPU-hours."]}}